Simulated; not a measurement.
{"formula": "Mo3Sb7", "space_group": "Im-3m", "property": "relaxed structure and ground state", "method": {"name": "BEEF-vdW", "program": "VASP 6.6.1", "in_general": "The crystal is relaxed with density functional theory in VASP, a plane-wave PAW code, using BEEF-vdW, a nonlocal van der Waals functional that was trained on molecules, solids and surfaces, with spin. DFT starts from a learned potential's guess (PET-MAD or PET-OMat) where that lies near the starting structure, and from the starting structure too where the guess goes far. A few collinear magnetic orders are tried wherever a moment survives, and the relaxation keeps the starting symmetry unless such an order lowers it. All this is at 0 K, for perfectly ordered crystals, without zero-point energy, spin–orbit coupling or a Hubbard U. VASP gives the energies, forces and stresses, and our own optimiser moves the atoms and the cell, with the stress corrected for the finite cutoff."}, "structure": {"cell": {"a": 9.709}, "sites": [["Mo", "12e", 0.3424, 0, 0], ["Sb", "12d", 0.25, 0, 0.5], ["Sb", "16f", 0.1607, 0.1607, 0.1607]], "relaxed_in": "BEEF-vdW", "starting_structure": "a calculated one from the Alexandria database", "before_relaxation": {"space_group": "Im-3m", "cell": {"a": 9.648}, "sites": [["Mo", "12e", 0.3409, 0, 0], ["Sb", "12d", 0.25, 0, 0.5], ["Sb", "16f", 0.1603, 0.1603, 0.1603]]}}, "values": {"volume_Å3_per_atom": 22.88, "density_g_per_cm3": 8.28, "formation_energy_eV_per_atom": 0.06, "band_gap_eV": 0.0, "magnetic_order": "none"}, "notes_on_the_results": {"notes": ["Relaxed Mo₃Sb₇: space group Im-3m, 20 atoms in the primitive cell, 22.88 Å³ per atom, 8.28 g/cm³", "Neighbours: Mo has 8 Sb (4 at 2.83 and 4 at 2.87 Å) and 1 Mo at 3.06 Å. Sb1 has 4 Mo at 2.87 Å and 4 Sb at 3.43 Å. Sb2 has 3 Mo at 2.83 Å and 4 Sb (1 at 3.00 and 3 at 3.12 Å).", "Formation energy: 0.060 eV per atom, from bcc Mo (space group Im-3m) and rhombohedral Sb (space group R-3m).", "Magnetism: no moments. No lower state came from starting with parallel or opposed spins.", "Band gap (BEEF-vdW): none, so it is a metal. The density of states at the Fermi level, averaged over about 0.1 eV, is 0.98 per eV per atom."]}, "run_times": {"this_calculation": ["The learned potential PET-MAD, first guess at the structure, which DFT may not use (20 atoms): 14 s on 4 vCPUs (AMD EPYC).", "VASP, BEEF-vdW single point, 9 runs: from 2.1 min (20 atoms, 3×3×3 k-mesh, spin-polarised, light settings) to 37 min (40 atoms, 32 k-points, spin-polarised, light settings) on 32 vCPUs, summing to 1.7 h.", "The learned potential PET-OMat, finite-difference Hessian to precondition DFT's relaxation (20 atoms): 7 s on 4 vCPUs (Intel Xeon).", "VASP, BEEF-vdW relaxation (20 atoms, 4×4×4 k-mesh, 4 steps): 8.9 min on 32 vCPUs (AMD EPYC).", "VASP, BEEF-vdW single point with band energies (20 atoms, 5×5×5 k-mesh, bands at 32 k-points): 12 min on 32 vCPUs (AMD EPYC).", "Together these used 66 vCPU-hours."]}}